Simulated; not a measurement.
{"step": "HCOOH* → CHOH* + O*", "covered_by": "C6H6*, 3 in the cell, or 1.7 a nm²", "abbreviations": {"C6H6": "benzene, C6H6"}, "face": "Mo(110)", "about": "Part of a network of reactions for the thermal atomic layer deposition of Mo on itself. The slab was cut from the crystal at rev-vdW-DF2's lattice (a = 3.149 Å), and is 6.7 Å thick, with its lowest 50% of atoms held. In rev-vdW-DF2's tests of this slab with Cl, CO and an adatom, a finer k-mesh than the energies' moved an energy of adsorption by up to 0.03 eV (1.5%), a wider cell (where the site was the same) by 0.02 eV (0.8%), and more held layers by 0.02 eV (0.9%), where the percentages are of those energies' mean size. ", "method": "Plane-wave PAW DFT in our DFT code. rev-vdW-DF2 made the structures and vibrations, from starts that learned potentials proposed, and r²SCAN+rVV10, optB88-vdW and RPBE are single points on those structures. optB88-vdW is close kin to rev-vdW-DF2, so their agreement shows little. RPBE has no dispersion, so it binds large fragments too weakly, to the slab and to each other. A star marks what is adsorbed. Energies are electronic, with no zero-point energy unless they say so. PET-MAD ran with D3 dispersion. The slab is Mo100, with its lowest 50 atoms held, in a cell of 1.75 nm² by 22.5 Å, with a dipole correction. Its k-mesh is 2×2 shifted for structures and 3×3 for energies, which are extrapolated from a Gaussian smearing of 0.2 eV. Each energy had a search for lower electronic states. rev-vdW-DF2's also tested for a magnet, and the other methods have spin only where it found one. In a bond or a structure the slab's atoms are marked (s) and the layer's (l), and z is from the slab's highest atom under the layer alone. Atoms count as bonded within 1.22 times the sum of their covalent radii plus 0.1 Å, and hollows of different stacking aren't told apart. Wavenumbers are with the slab held still, so by the reduced mass the stretch of a bond to one of its atoms is too low, by up to about half where that atom is much the lighter. The layer is held still too, so the stretch of a heavy atom's bond to one of its light atoms can be several times too low. The layer's copies are spectators, and whatever the equation names is added to them. Every structure has that same count, which stay whole on the slab but are arranged anew, and its energy is taken against the layer alone, as its own search arranged it, which needn't be the lowest way. What is added can squeeze the spectators into the rest of a small cell, which can cost more than on a wide face at this coverage. Only a metal atom that is added, bare or in a complex, may bond to spectators, and not if one of its ligands is their like. Any other bond to one counts as another species, and so as another step. Whether such a layer would form, or last at a process's temperature, isn't tested here. Each reactant and product is at its lowest found, in a cell of its own with the whole layer.", "the_layer_alone_in_rev-vdW-DF2": {"copies_by_their_bonds": {"C to 1 Mo (×3); C to 2 Mo (×2); C to 3 Mo": 3}}, "search": "The learned potential PET-MAD began 18 scans and 40 guesses with the bonds half made, tried tops in 64 further arrangements of the spectators, and refined the lowest. DFT tried 3 of its lowest paths, and a lower one may exist. Moves between sites, of the spectators too, are taken to be faster than the step.", "known_errors": ["Against 15 barriers of small molecules on Ru, Rh, Ir and NiAl, derived from measurements (three are those of functionals that match molecular beams, one of them RPBE), the mean absolute error was 0.41 eV (46% of the mean size) in rev-vdW-DF2, 0.50 (55%) in r²SCAN+rVV10, 0.35 (39%) in optB88-vdW and 0.16 (18%) in RPBE. On average rev-vdW-DF2 put the 7 from the gas 0.56 eV (77%) too low, the 5 splittings on the surface 0.29 eV (31%) too low and the 3 recombinations 0.28 eV (22%) too high. In rev-vdW-DF2, 29 differences between them of over 0.2 eV (0.87 on average) were 58% off, and 86% had the right sign. So rev-vdW-DF2 missed our pass mark (0.2 eV and 25%, with differences under 50% off and 85% right in sign). RPBE met it. Trends between faces are barely tested. No measured case had a halogen, a precursor or a large ligand, or was on Mo or a silicide.", "That check is of clean faces. Among spectators only two values were checked, water's binding among O on Ru and CO's barrier to burning among O on Rh (with 0.44 of a layer, against the measured 0.5), and the mean absolute error was 0.18 eV (20% of the mean size) in rev-vdW-DF2, 0.33 (37%) in r²SCAN+rVV10, 0.18 (21%) in optB88-vdW and 0.27 (30%) in RPBE. These are too few for a pass.", "A lower arrangement may exist. A fragment that is no step's reactant has seldom had such a start.", "Of 161 random states and tops on covered faces, a search twice as long from another seed found one lower by over 0.1 eV for 29 (18%), by 1.12 eV at most, and only a higher one for 25. It found one for 1 of the 2 that had none.", "In 14 random cases with no spin in the narrower cells, VASP's r²SCAN+rVV10 gave the saddles' heights over their two ends within 0.008 eV of this program's on average (1.0% of their mean size), and 0.04 eV at worst."], "outcome": "The top is a saddle that was converged on DFT's forces, with a negative curvature along its mode. DFT relaxations from its two sides gave the structures before and after it. Those could stop at 0.05 eV/Å, so either may be a shelf and no true minimum.", "top_above_the_reactants_eV": {"covered": {"rev-vdW-DF2": 0.45, "r²SCAN+rVV10": 0.47, "optB88-vdW": 0.47, "RPBE": 0.38, "range": "0.09 eV, 20% of their mean size (0.02 eV without RPBE)"}, "clean": {"rev-vdW-DF2": 0.38, "r²SCAN+rVV10": 0.4, "optB88-vdW": 0.36, "RPBE": 0.39}}, "top_above_the_free_molecule_eV": {"covered": {"rev-vdW-DF2": -1.23, "r²SCAN+rVV10": -1.45, "optB88-vdW": -1.26, "RPBE": -0.17, "range": "1.28 eV, 125% of their mean size (0.22 eV without RPBE)", "signs": "agree"}, "clean": {"rev-vdW-DF2": -1.31, "r²SCAN+rVV10": -1.54, "optB88-vdW": -1.36, "RPBE": -0.28}}, "top_above_the_products_eV": {"covered": {"rev-vdW-DF2": 1.51, "r²SCAN+rVV10": 1.61, "optB88-vdW": 1.49, "RPBE": 1.46, "range": "0.15 eV, 10% of their mean size (0.12 eV without RPBE)"}, "clean": {"rev-vdW-DF2": 1.51, "r²SCAN+rVV10": 1.61, "optB88-vdW": 1.46, "RPBE": 1.51}}, "reaction_energy_eV": {"covered": {"rev-vdW-DF2": -1.07, "r²SCAN+rVV10": -1.15, "optB88-vdW": -1.02, "RPBE": -1.08, "range": "0.13 eV, 12% of their mean size (0.13 eV without RPBE)", "signs": "agree"}, "clean": {"rev-vdW-DF2": -1.13, "r²SCAN+rVV10": -1.21, "optB88-vdW": -1.1, "RPBE": -1.12}}, "rise_of_the_top_from_the_clean_face_eV": {"rev-vdW-DF2": 0.09, "r²SCAN+rVV10": 0.09, "optB88-vdW": 0.11, "RPBE": 0.11, "range": "0.02 eV, of values near zero (0.02 eV without RPBE)", "signs": "agree"}, "rates": {"about": "By transition-state theory, at kT/h over the highest in free energy of the top and the two sides, with no tunnelling, diffusion or count of equivalent paths. Where two fragments meet, a constant is per site, and is to be multiplied by both coverages. The adsorbate's atoms vibrate harmonically on a rigid slab, with imaginary modes and those under 50 cm⁻¹ raised to that, which understates the entropy of what is loosely bound. They leave out the layer's own vibrations and the entropy of its arrangements.", "°C": [200, 300, 400], "forward": {"rev-vdW-DF2_zero_point_change_to_the_top_eV": -0.05, "rev-vdW-DF2_prefactor_over_the_top_at_300_°C_per_s": "3.1e+13", "log10_rate_constant_per_s": {"rev-vdW-DF2": [9.1, 10.0, 10.5], "r²SCAN+rVV10": [9.0, 9.8, 10.4], "optB88-vdW": [9.0, 9.8, 10.4], "RPBE": [9.9, 10.6, 11.0], "range": [0.9, 0.8, 0.6], "range_without_RPBE": [0.1, 0.2, 0.1]}}, "backward": {"rev-vdW-DF2_zero_point_change_to_the_top_eV": 0.05, "rev-vdW-DF2_prefactor_over_the_top_at_300_°C_per_s": "1.7e+13", "log10_rate_constant_per_s": {"rev-vdW-DF2": [-3.4, -0.5, 1.5], "r²SCAN+rVV10": [-4.5, -1.4, 0.8], "optB88-vdW": [-3.1, -0.3, 1.7], "RPBE": [-2.9, -0.1, 1.9], "range": [1.6, 1.3, 1.1], "range_without_RPBE": [1.4, 1.1, 0.9]}}, "from_the_gas": {"about": "Of an ideal gas that is trapped at every collision, and then either leaves or takes this step, on 15 sites a nm². It assumes a free way to where the path begins, which may be a ready hole in the layer, so the real chance may be orders of magnitude lower.", "collisions_per_site_and_s_at_10_Pa": [12000.0, 11000.0, 10000.0], "log10_chance_per_collision_if_the_way_in_is_free": {"rev-vdW-DF2": [0.0, 0.0, 0.0], "r²SCAN+rVV10": [0.0, 0.0, 0.0], "optB88-vdW": [0.0, 0.0, 0.0], "RPBE": [-2.3, -2.6, -2.7], "range": [2.3, 2.6, 2.7], "range_without_RPBE": [0.0, 0.0, 0.0]}}}, "in_rev-vdW-DF2": {"apart": {"HCOOH*": "O to 2 Mo; C to 1 Mo; O to 1 Mo", "CHOH*": "C to 3 Mo; O to 1 Mo", "O*": "O to 3 Mo"}, "along_the_path": {"before": {"eV_against_the_top_on_the_structures_mesh": -0.08, "parting_O1–C2_Å": 1.46, "bonded": "O to 2 Mo; C to 2 Mo"}, "top": {"eV_against_the_top_on_the_structures_mesh": 0.0, "parting_O1–C2_Å": 1.76, "bonded": "O to 3 Mo; C to 2 Mo"}, "after": {"eV_against_the_top_on_the_structures_mesh": -1.42, "parting_O1–C2_Å": 2.97, "bonded": "O to 3 Mo; C to 3 Mo; H to 1 Mo"}}, "at_the_top": {"bonds_to_the_slab_Å": {"O1–Mo(s)": [2.11, 2.12, 2.25], "C2–Mo(s)": [2.11, 2.69]}, "own_bonds_Å": {"O1–C2": 1.76, "C2–H3": 1.12, "C2–O4": 1.35, "O4–H5": 0.98}, "bader_charge_e": -1.09, "bader_charges_e": {"O1": -1.0, "C2": 0.44, "H3": 0.01, "O4": -1.08, "H5": 0.55}, "work_function_eV": {"the_layer_alone": 3.73, "with_it": 3.8}, "wavenumbers_cm-1": "285i 40 144 231 278 325 422 493 606 1005 1127 1184 1366 2767 3440", "to_the_nearest_spectators_Å": ["H3–H(l) 2.72", "O1–H(l) 2.82", "O4–H(l) 3.60"], "structure_Å": "O1 0.00 0.00 1.26; C2 1.66 0.08 1.83; H3 1.73 -1.00 2.12; O4 1.76 0.80 2.96; H5 1.86 1.75 2.70; Mo(s) -0.25 -1.55 -0.14; Mo(s) -1.24 1.06 -0.10; Mo(s) 1.52 1.01 -0.06; Mo(s) 2.56 -1.54 -0.12; H(l) 3.10 -3.30 2.61; H(l) -1.28 -2.18 2.51; H(l) 5.23 1.62 2.49"}}, "notes": ["Some of the clean face's values are from a cell of another width."], "doubts": ["The barrier to getting through the layer from the gas has no estimate here, and may be what limits this step.", "Some of these results are doubtful; see the notes after them."], "notes_on_the_results": {"doubts": ["In rev-vdW-DF2 1 of 5 starts of CHOH* on the clean face didn't stay as they were. The lowest of those became COH* + H*, 0.67 eV below the given state, which may be short-lived."]}, "run_times": ["a search for a fragment's layers with the learned potential PET-MAD (172 atoms): 2,164 s on 16 vCPUs (Intel Xeon).", "anneals by molecular dynamics, and relaxations with a learned potential, and not DFT (136 atoms): 90 s on one shared H100.", "relaxations with a learned potential, and not DFT (136 atoms): 2 s on one shared H100.", "rev-vdW-DF2 relaxation of a slab in our DFT code, 4 runs (136 atoms): 226 to 452 s each on 16 vCPUs (AMD EPYC).", "rev-vdW-DF2 single point on a slab in our DFT code, with a search for lower electronic states, 4 runs (136 to 141 atoms): 117 to 1,660 s each on 16 vCPUs (AMD EPYC, Intel Xeon).", "a search for a fragment's poses with the learned potential PET-MAD (105 atoms): 440 s on 16 vCPUs (AMD EPYC).", "a search for a step's saddles with the learned potential PET-MAD, 2 runs (105 to 141 atoms): 1,589 to 1,674 s each on 16 vCPUs (AMD EPYC, Intel Xeon).", "a search for a fragment's poses among spectators with the learned potential PET-MAD (141 atoms): 473 s on 16 vCPUs (Intel Xeon).", "rev-vdW-DF2 search for a saddle and its ends in our DFT code, with the learned potential PET-MAD choosing the steps (141 atoms): 1,974 s on 16 vCPUs (AMD EPYC).", "r²SCAN+rVV10 single point on a slab in our DFT code, with a search for lower electronic states, 2 runs (136 to 141 atoms): 258 to 522 s each on 16 vCPUs (AMD EPYC, Intel Xeon).", "optB88-vdW single point on a slab in our DFT code, with a search for lower electronic states, 2 runs (136 to 141 atoms): 262 to 295 s each on 16 vCPUs (Intel Xeon).", "RPBE single point on a slab in our DFT code, with a search for lower electronic states, 2 runs (136 to 141 atoms): 91 to 207 s each on 16 vCPUs (AMD EPYC, Intel Xeon).", "rev-vdW-DF2 force constants of an adsorbate by finite differences in our DFT code (141 atoms): 995 s on 16 vCPUs (AMD EPYC)."]}